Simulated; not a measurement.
{"material": "amorphous Lu₀.₉Al₀.₁O₁.₅ on monolayer MoS₂", "family": "amorphous insulators on monolayer channels", "design": {"channel": "MoS2", "host": "Lu", "guest": "Al", "share": 0.1, "nitrogen": 0}, "what": "one cell of amorphous Lu₀.₉Al₀.₁O₁.₅", "formula": "Al4Lu36O60", "method": "Quenched from the melt with the learned potential PET-MAD, which also gave the vibrations, and relaxed with its cell in r²SCAN (our DFT code). The gap with vibrations is from one snapshot, so its difference from the gap at rest is noisy. A gap is at Γ. It passes over one filled level for every 20 anions, and up to as many empty ones that are spread over fewer than ten atoms. The optical permittivity is from r²SCAN in VASP.", "check_against_measurements": {"summary": "This method failed its check, against 20 barriers for holes by photoemission on MoS₂ and WS₂ of one or more layers. A change of insulator was 1.31 eV off (root mean square), where 0.5 was allowed and predicting no change gives 1.28. The values were 1.0 eV off, and the worst, one each of TiO₂ and ZnO, 2.5 eV. Three changes of channel on silica were 0.95 eV off, against 0.57. Six conduction edges by internal photoemission were from 0.4 eV too low to 1.4 eV too high. These figures are from before hydrogen was tethered to the anions in the melt. The channel's gap, which the barrier for electrons subtracts, is unchecked, as are the density, the permittivity and the bonds.", "properties": {}}, "caveats": ["By our own rule, a cell is partly crystallised if its cations' strongest Bragg peak is over half a perfect crystal's. Glassy ones have 0.15 to 0.4 of it, and some lie between.", "The hybrid's gaps of these glasses can miss those of real films by about 2 eV either way. Silica's is 9.9 eV against a measured 8.9 (Afanas'ev and Stesmans, 2000)."], "quench_ps": 13.8, "partly_crystallised": false, "density_g_cm3": 8.958, "optical_permittivity_zz": 3.638, "gap_ev": {"r2scan": 3.869, "hse06": 5.008, "dielectric_dependent_pbe0": 5.973, "dielectric_dependent_pbe0_with_vibrations": 5.73}, "cations": {"Al": {"anions_around": 4.25, "median_bond_angstrom": 1.811}, "Lu": {"anions_around": 6.167, "median_bond_angstrom": 2.229}}, "largest_force_left_ev_angstrom": 0.02, "structure_from_learned_potential": {"lattice_angstrom": [[11.063, 0.0, 0.0], [0.0, 11.063, 0.0], [0.0, 0.0, 11.063]], "sites_fractional": [["Lu", 0.3429, 0.0079, 0.7091], ["Lu", 0.0845, 0.1049, 0.2503], ["O", 0.4334, 0.6882, 0.3307], ["Al", 0.815, 0.9801, 0.7864], ["Lu", 0.1799, 0.3298, 0.1072], ["O", 0.0341, 0.4412, 0.4704], ["Lu", 0.7824, 0.2531, 0.7591], ["Lu", 0.4982, 0.2985, 0.9667], ["O", 0.2758, 0.1477, 0.2001], ["O", 0.5991, 0.9113, 0.5846], ["Lu", 0.6132, 0.5102, 0.7877], ["O", 0.7821, 0.0291, 0.428], ["Lu", 0.2584, 0.7583, 0.2711], ["Lu", 0.9275, 0.4186, 0.2688], ["O", 0.9556, 0.8185, 0.423], ["O", 0.3896, 0.9135, 0.296], ["O", 0.555, 0.4841, 0.5997], ["Lu", 0.5774, 0.9925, 0.956], ["O", 0.3146, 0.6607, 0.1077], ["O", 0.2039, 0.0507, 0.8349], ["Lu", 0.3622, 0.753, 0.9375], ["Lu", 0.1334, 0.9145, 0.5], ["Lu", 0.031, 0.4251, 0.6666], ["O", 0.7947, 0.0784, 0.6563], ["O", 0.4302, 0.3995, 0.8041], ["O", 0.5403, 0.3566, 0.14], ["O", 0.6089, 0.4914, 0.3477], ["O", 0.0744, 0.6779, 0.2377], ["Lu", 0.279, 0.0338, 0.0274], ["O", 0.4476, 0.8937, 0.8158], ["Lu", 0.2092, 0.3689, 0.4213], ["O", 0.5096, 0.6509, 0.8595], ["Al", 0.7125, 0.589, 0.2656], ["O", 0.4776, 0.138, 0.6766], ["Al", 0.9973, 0.8187, 0.2648], ["Lu", 0.4452, 0.3171, 0.6278], ["Lu", 0.7308, 0.454, 0.5148], ["Lu", 0.0167, 0.633, 0.4497], ["O", 0.4231, 0.8965, 0.0524], ["Lu", 0.4381, 0.5522, 0.4635], ["O", 0.331, 0.2445, 0.4877], ["O", 0.3309, 0.4145, 0.0157], ["Lu", 0.3726, 0.1021, 0.3607], ["Lu", 0.8472, 0.1473, 0.0314], ["Lu", 0.7772, 0.7348, 0.0288], ["Lu", 0.4457, 0.5195, 0.1737], ["O", 0.8325, 0.5775, 0.3826], ["O", 0.6696, 0.359, 0.8914], ["O", 0.723, 0.6867, 0.6247], ["O", 0.1872, 0.855, 0.6845], ["O", 0.1282, 0.9121, 0.2777], ["O", 0.8389, 0.46, 0.6887], ["O", 0.3241, 0.9749, 0.5144], ["O", 0.4309, 0.1255, 0.9576], ["O", 0.8145, 0.3106, 0.3938], ["O", 0.8228, 0.5597, 0.1502], ["O", 0.1651, 0.3649, 0.8079], ["Lu", 0.0714, 0.1917, 0.8429], ["Lu", 0.8391, 0.4418, 0.9937], ["O", 0.1081, 0.1687, 0.0371], ["O", 0.9755, 0.2405, 0.6673], ["Lu", 0.7545, 0.9699, 0.2405], ["O", 0.6639, 0.2847, 0.6034], ["O", 0.9127, 0.0661, 0.1929], ["O", 0.6487, 0.8267, 0.3519], ["O", 0.5555, 0.1454, 0.3741], ["Lu", 0.523, 0.8102, 0.193], ["Lu", 0.2401, 0.6675, 0.6508], ["O", 0.6084, 0.6428, 0.1505], ["O", 0.2406, 0.6076, 0.8515], ["O", 0.4262, 0.7102, 0.5927], ["O", 0.8229, 0.315, 0.1416], ["O", 0.088, 0.3051, 0.2743], ["O", 0.9454, 0.0295, 0.8757], ["O", 0.1947, 0.7258, 0.4587], ["O", 0.6641, 0.8799, 0.0872], ["O", 0.0682, 0.0911, 0.4454], ["O", 0.906, 0.8654, 0.6932], ["Lu", 0.7782, 0.8499, 0.5144], ["Lu", 0.9022, 0.1636, 0.5016], ["O", 0.2837, 0.4838, 0.5717], ["O", 0.7228, 0.0996, 0.8771], ["O", 0.7629, 0.5931, 0.89], ["O", 0.3247, 0.4643, 0.3106], ["Lu", 0.5769, 0.7798, 0.7282], ["O", 0.8739, 0.8234, 0.1737], ["Lu", 0.07, 0.8859, 0.8386], ["Lu", 0.1091, 0.6472, 0.0352], ["Lu", 0.6263, 0.101, 0.5513], ["Al", 0.2883, 0.4525, 0.862], ["O", 0.7173, 0.8585, 0.8459], ["O", 0.9693, 0.7243, 0.9216], ["O", 0.0448, 0.4647, 0.0671], ["O", 0.6729, 0.1147, 0.128], ["Lu", 0.8724, 0.675, 0.7481], ["O", 0.9108, 0.2866, 0.9043], ["O", 0.0381, 0.6244, 0.6455], ["Lu", 0.4685, 0.8424, 0.4596], ["Lu", 0.6602, 0.2638, 0.253], ["O", 0.1862, 0.8426, 0.9873]]}, "structure_after_r2scan": {"lattice_angstrom": [[10.965, -0.138, -0.068], [-0.138, 11.376, 0.132], [-0.068, 0.132, 10.951]], "sites_fractional": [["Lu", 0.342, 0.0051, 0.7119], ["Lu", 0.0864, 0.1037, 0.2502], ["O", 0.4299, 0.6928, 0.3382], ["Al", 0.8172, 0.9851, 0.7855], ["Lu", 0.1704, 0.3333, 0.1], ["O", 0.0322, 0.4443, 0.4623], ["Lu", 0.7809, 0.2561, 0.7559], ["Lu", 0.4956, 0.2995, 0.9687], ["O", 0.2763, 0.1401, 0.1978], ["O", 0.5996, 0.9145, 0.5882], ["Lu", 0.6108, 0.5149, 0.7878], ["O", 0.7842, 0.0307, 0.4262], ["Lu", 0.2578, 0.7647, 0.2697], ["Lu", 0.9283, 0.4157, 0.2693], ["O", 0.9522, 0.8152, 0.4206], ["O", 0.3892, 0.9158, 0.2972], ["O", 0.5566, 0.481, 0.6002], ["Lu", 0.5801, 0.9967, 0.9585], ["O", 0.3181, 0.6606, 0.1117], ["O", 0.2049, 0.0515, 0.8378], ["Lu", 0.3635, 0.7538, 0.9401], ["Lu", 0.1275, 0.9104, 0.5024], ["Lu", 0.0318, 0.4285, 0.6634], ["O", 0.7987, 0.0849, 0.6548], ["O", 0.4281, 0.4003, 0.8033], ["O", 0.546, 0.3579, 0.1413], ["O", 0.6009, 0.498, 0.3484], ["O", 0.0721, 0.6838, 0.2355], ["Lu", 0.2837, 0.0302, 0.0325], ["O", 0.4486, 0.8936, 0.8182], ["Lu", 0.2098, 0.3691, 0.4244], ["O", 0.513, 0.653, 0.8664], ["Al", 0.7135, 0.5815, 0.263], ["O", 0.4796, 0.133, 0.679], ["Al", 0.9953, 0.8203, 0.2606], ["Lu", 0.454, 0.3088, 0.6302], ["Lu", 0.7273, 0.4465, 0.5105], ["Lu", 0.0165, 0.6328, 0.443], ["O", 0.4218, 0.8976, 0.0551], ["Lu", 0.4345, 0.5561, 0.4696], ["O", 0.3329, 0.246, 0.4896], ["O", 0.3324, 0.4151, 0.0188], ["Lu", 0.3699, 0.0998, 0.3645], ["Lu", 0.8568, 0.1473, 0.0288], ["Lu", 0.7696, 0.734, 0.0255], ["Lu", 0.448, 0.5164, 0.1764], ["O", 0.8323, 0.5715, 0.3811], ["O", 0.668, 0.3596, 0.8873], ["O", 0.7199, 0.6945, 0.6308], ["O", 0.1861, 0.8525, 0.6889], ["O", 0.1268, 0.9138, 0.2752], ["O", 0.8372, 0.4576, 0.6835], ["O", 0.3218, 0.9742, 0.5166], ["O", 0.4345, 0.1264, 0.962], ["O", 0.8104, 0.3069, 0.3913], ["O", 0.8184, 0.5452, 0.1487], ["O", 0.1641, 0.3681, 0.8135], ["Lu", 0.0748, 0.1926, 0.8374], ["Lu", 0.8397, 0.4375, 0.99], ["O", 0.0983, 0.1737, 0.0363], ["O", 0.9806, 0.2464, 0.6609], ["Lu", 0.7558, 0.9658, 0.238], ["O", 0.6566, 0.2813, 0.5989], ["O", 0.9188, 0.0519, 0.1855], ["O", 0.6449, 0.8354, 0.3561], ["O", 0.5541, 0.1433, 0.3717], ["Lu", 0.5227, 0.8072, 0.1971], ["Lu", 0.2379, 0.6696, 0.6527], ["O", 0.6112, 0.6462, 0.152], ["O", 0.2421, 0.6065, 0.8532], ["O", 0.4268, 0.7083, 0.6002], ["O", 0.8301, 0.3061, 0.1386], ["O", 0.0893, 0.3014, 0.2741], ["O", 0.9495, 0.0325, 0.8737], ["O", 0.1941, 0.7326, 0.4589], ["O", 0.6621, 0.8782, 0.0859], ["O", 0.0702, 0.086, 0.4472], ["O", 0.9072, 0.8712, 0.6918], ["Lu", 0.7775, 0.8526, 0.5149], ["Lu", 0.9073, 0.1635, 0.4982], ["O", 0.2701, 0.4906, 0.5728], ["O", 0.7274, 0.1014, 0.875], ["O", 0.7667, 0.5917, 0.8879], ["O", 0.3271, 0.4644, 0.3151], ["Lu", 0.579, 0.7838, 0.7343], ["O", 0.8666, 0.8149, 0.1739], ["Lu", 0.0688, 0.8895, 0.841], ["Lu", 0.1079, 0.6497, 0.0357], ["Lu", 0.6272, 0.0988, 0.5496], ["Al", 0.2899, 0.4561, 0.8627], ["O", 0.7207, 0.865, 0.8492], ["O", 0.9688, 0.7281, 0.9208], ["O", 0.0424, 0.4691, 0.0666], ["O", 0.6769, 0.1089, 0.1256], ["Lu", 0.8767, 0.6768, 0.7456], ["O", 0.9149, 0.2893, 0.8984], ["O", 0.0356, 0.6238, 0.6417], ["Lu", 0.4648, 0.8432, 0.4644], ["Lu", 0.664, 0.2529, 0.2465], ["O", 0.1872, 0.8383, 0.9897]]}, "run_times": ["r²SCAN and HSE06 on the channel in our DFT code, 2 runs (3 to 12 atoms): 8 to 30 s each on 16 vCPUs (AMD EPYC, Intel Xeon).", "melt, quench and vibrations of the glass with PET-MAD, 6 runs (100 atoms): 1,459 to 2,030 s each on 4 vCPUs (AMD EPYC, Intel Xeon).", "r²SCAN relaxation of the glass in our DFT code, 6 runs (100 atoms): 178 to 624 s each on 16 vCPUs (AMD EPYC, Intel Xeon).", "levels of the glass in our DFT code, once with HSE06 and twice with dielectric-dependent PBE0, 6 runs (100 atoms): 453 to 827 s each on 16 vCPUs (AMD EPYC, Intel Xeon).", "melt and quench of the film with PET-MAD, 16 runs (122 atoms): 729 to 2,105 s each on 4 vCPUs (AMD EPYC, Intel Xeon).", "relaxation of the sheet on the film with PET-MAD and D3, 16 runs (158 atoms): 280 to 616 s each on 4 vCPUs (AMD EPYC, Intel Xeon).", "r²SCAN+rVV10 relaxation of the stack in our DFT code, 16 runs (158 atoms): 95 to 241 s each on 16 vCPUs (AMD EPYC, Intel Xeon)."]}